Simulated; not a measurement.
{"property": "core-level binding energies and their shifts (XPS)", "surface": "aminated monoclinic HfO₂(001), with 3.8 bridging NH₂ and 3.8 bridging OH per nm²", "species": "The face's own top atoms, with nothing added.", "structure_from": "r²SCAN+rVV10 in our DFT code relaxed it.", "series": ["Core levels of monoclinic HfO₂(001), changing how the surface is ended"], "slab": "The slab was cut from the bulk crystal, with 4 trilayers, of which the lowest is held. NH₃ was split on it, at places that were sought with the learned potential PET-MAD and ranked in r²SCAN+rVV10. Its back has the same ending, which is held too. Here its cell has 24 H, 8 N, 64 O and 32 Hf in all, on 1.06 nm². The clean face is metastable, as a rearranged form of a slab of 128 atoms lies about 0.5 eV lower in r²SCAN+rVV10.", "definition": "A binding energy is the energy that takes one electron out of that atom's core shell, with the other electrons relaxed and the nuclei held, as in the main line of an X-ray photoelectron spectrum (XPS). It counts from the clean face's vacuum level, with the substrate's own lines held where they are on the clean face, as spectra are aligned in practice. A measured spectrum counts from the sample's Fermi level, and so lies several eV lower, so it's the distances between the lines here, the substrate's included, that compare with one. A shift is this line less the other, so that a positive one is a higher binding energy. Its initial-state part is the change in the depth of the shell's Kohn–Sham level without a hole, and its final-state part is the rest, which is negative where the hole is better screened. Satellites, multiplets and vibrations are left out.", "method": "Plane-wave PAW DFT in VASP 6.6.1, in r²SCAN, HSE06 and PBEsol, all on that one structure, with a cutoff of 450 eV, real-space projectors, Gaussian smearing of 0.05 eV, the Γ point, and the Coulomb kernel cut off across the vacuum. The PAW files are H, N_GW, O and Hf_sv_GW. Each energy is the difference of two self-consistent total energies, with and without the hole (ΔSCF). The hole is spherical and has no spin, and the rest of the core is frozen. The runs have no spin. The electron leaves the slab. Our own classical correction turns the thin slab, with a hole in every cell, into a thick solid with one hole. It treats the hole as a charge in a layered dielectric (after Komsa and Pasquarello, Phys. Rev. Lett. 110, 095505, 2013), whose permittivity is the slab's own answer to a field in r²SCAN. With a hole the bands' fillings are held, with few or no empty bands, so VASP's warnings of too few bands and of their order are expected. The energy is minimised until a step gains under 3 meV, or for at most 16 steps (twice, if those still gain over 30), in PBEsol from the ground state's orbitals, and then in each other functional from the last one's. That aims at the state which grows out of the ground state, though where the hole pulls an empty level down, electrons can drift into it. Charges are Bader's, from critic2, and count the hole's own. They're only a rough guide to a shift, since a hole makes its atom's basin swell, and the border between two atoms of one element moves easily. A bond here is a distance within about 0.4 Å of the sum of two covalent radii.", "scale": "The calculation gives only differences, so each functional is made to match one measured line of each element, which no shift depends on: N 1s at 405.52 eV in NH3 gas (as given by Jana and Herbert, 2023); Hf 4f7/2 at 14.2 eV from the Fermi level in hafnium (as given by the X-Ray Data Booklet), with HSE06 made to match r²SCAN on HfCl4 gas instead; O 1s at 539.9 eV in H2O gas (as given by Ozaki et al., 2016). ", "known_errors": "Our lab check was on OH, water and small molecules on oxides, half of them on TiO₂. r²SCAN missed 14 measured shifts between two lines of one element in one sample by 0.30 eV on average, or 11% of their mean size (HSE06 by 0.31 eV and PBEsol by 0.29 eV), and by 1.1 at most, and had the right sign in 14 of the 14 of 0.2 eV or more. It missed 4 distances between lines of unlike elements by 0.34 eV on average, or 0.16% (HSE06 by 0.26 eV and PBEsol by 0.53 eV), and by 0.5 at most. That met our own marks. It had no case like this one, with such a species on this sort of substrate, so these values' errors may be larger. A transition metal's own line in a compound is less sure: r²SCAN missed 6 measured shifts of Ti, Cr, Fe and Co between gases by 0.45 eV on average, or 18% (HSE06 by 0.30 eV). The scale of Hf is set in a metallic crystal, and carries over to other materials less well. On such scales r²SCAN's binding energies of gases were off from measurements by -0.1 to +0.1 eV for Sn, -1.2 to -0.3 eV for Ti, -1.1 to -0.3 eV for Cr, +0.3 to +0.4 eV for Fe and +0.2 to +0.9 eV for Co (at most 0.3%), and no other element was tested. A distance between such a line and another element's has that error too, and shifts between like compounds should be surer. On the molecules by which we chose the PAW files, r²SCAN's shifts differed on average from those of all-electron PySCF, whose whole core relaxes, by 0.04 eV for N (1%; 8 molecules; 0.02 eV in the final-state part alone), 0.04 eV for Hf (2%; 3 molecules; 0.25 eV in the final-state part alone) and 0.03 eV for O (2%; 8 molecules; 0.05 eV in the final-state part alone). In tests on a few insulators and semiconductors, a line moved by 0.03 eV on average and 0.16 at most with the holes twice as far apart, at the same coverage (21 holes, in PBEsol); by 0.03 eV on average and 0.10 at most with a thicker slab (9 holes, in PBEsol); by 0.01 eV on average and 0.08 at most with a finer k-mesh (15 holes, in PBEsol); by 0.03 eV on average and 0.13 at most with a cutoff of 600 eV and exact projectors (9 holes, in r²SCAN). Between our thin slabs of one compound, the distance of the substrate's own lines from each other varies by up to about 0.4 eV (0.7 in SrTiO₃). A line also depends on its structure: bonds 0.02 Å shorter moved one molecule's Hf 4f by 0.22 eV.", "substrate": {"about": "Its own lines are of a hole on one atom near the clean slab's middle, which is only 5 Å under its outermost atoms, moved by their initial-state shifts to the mean of that element's atoms there.", "binding_energy_eV": {"Hf 4f7/2": {"r²SCAN": 20.8, "HSE06": 20.77, "PBEsol": 20.41}, "O 1s": {"r²SCAN": 534.71, "HSE06": 534.7, "PBEsol": 534.81}}, "standard_deviation_of_those_atoms'_levels_in_r²SCAN_eV": {"Hf": 0.02, "O": 0.16}, "electronic_permittivity_in_the_slab's_middle_in_r²SCAN": 4.3}, "lines": [{"line": "N 1s", "atom": "N1", "which_is": "N bonded to 2 H and 2 Hf", "atoms_like_it_with_itself": 4, "bond_lengths_ang": {"H": [1.01, 1.01], "Hf": [2.2, 2.3]}, "height_over_the_clean_face's_outermost_heavy_atom_ang": 0.0, "binding_energy_eV": {"r²SCAN": 402.16, "HSE06": 402.23, "PBEsol": 402.22}, "in_r²SCAN": {"bader_charge_without_and_with_the_hole_e": [-1.39, -1.31], "correction_for_the_hole's_images_already_included_eV": 3.09}}, {"line": "Hf 4f7/2", "atom": "Hf2", "which_is": "Hf bonded to 5 O and N", "atoms_like_it_with_itself": 4, "bond_lengths_ang": {"O": [1.98, 2.05, 2.06, 2.14, 2.2], "N": [2.2]}, "height_over_the_clean_face's_outermost_heavy_atom_ang": -1.3, "binding_energy_eV": {"r²SCAN": 20.6, "HSE06": 20.57, "PBEsol": 20.25}, "shifts": [{"from": "the substrate's own line", "eV": {"r²SCAN": -0.2, "HSE06": -0.2, "PBEsol": -0.16}, "initial-state_part_in_r²SCAN_eV": -0.4, "final-state_part_in_r²SCAN_eV": 0.2}], "in_r²SCAN": {"bader_charge_without_and_with_the_hole_e": [2.57, 2.71], "correction_for_the_hole's_images_already_included_eV": 2.93}}, {"line": "O 1s", "atom": "O3", "which_is": "O bonded to H and 2 Hf", "atoms_like_it_with_itself": 4, "bond_lengths_ang": {"H": [0.99], "Hf": [2.14, 2.17]}, "hydrogen_bonds": ["donated to O, 1.71 Å from the H"], "height_over_the_clean_face's_outermost_heavy_atom_ang": -0.9, "binding_energy_eV": {"r²SCAN": 535.74, "HSE06": 535.72, "PBEsol": 535.74}, "shifts": [{"from": "the substrate's own line", "eV": {"r²SCAN": 1.03, "HSE06": 1.02, "PBEsol": 0.93}, "initial-state_part_in_r²SCAN_eV": 0.24, "final-state_part_in_r²SCAN_eV": 0.79}], "in_r²SCAN": {"bader_charge_without_and_with_the_hole_e": [-1.36, -0.83], "correction_for_the_hole's_images_already_included_eV": 2.97}}, {"line": "Hf 4f7/2", "atom": "Hf4", "which_is": "Hf bonded to 6 O and N", "atoms_like_it_with_itself": 4, "bond_lengths_ang": {"O": [2.02, 2.05, 2.17, 2.2, 2.22, 2.27], "N": [2.3]}, "height_over_the_clean_face's_outermost_heavy_atom_ang": -1.6, "binding_energy_eV": {"r²SCAN": 20.81, "HSE06": 20.78, "PBEsol": 20.43}, "shifts": [{"from": "the substrate's own line", "eV": {"r²SCAN": 0.01, "HSE06": 0.01, "PBEsol": 0.02}, "initial-state_part_in_r²SCAN_eV": -0.13, "final-state_part_in_r²SCAN_eV": 0.14}], "in_r²SCAN": {"bader_charge_without_and_with_the_hole_e": [2.62, 2.75], "correction_for_the_hole's_images_already_included_eV": 2.91}}, {"line": "O 1s", "atom": "O5", "which_is": "O bonded to 2 Hf", "atoms_like_it_with_itself": 4, "bond_lengths_ang": {"Hf": [1.98, 2.02]}, "hydrogen_bonds": ["accepted from O, 1.71 Å from the H"], "height_over_the_clean_face's_outermost_heavy_atom_ang": -0.4, "binding_energy_eV": {"r²SCAN": 534.07, "HSE06": 534.04, "PBEsol": 534.24}, "shifts": [{"from": "the substrate's own line", "eV": {"r²SCAN": -0.64, "HSE06": -0.65, "PBEsol": -0.57}, "initial-state_part_in_r²SCAN_eV": -0.74, "final-state_part_in_r²SCAN_eV": 0.1}], "in_r²SCAN": {"bader_charge_without_and_with_the_hole_e": [-1.25, -0.76], "correction_for_the_hole's_images_already_included_eV": 2.98}}, {"line": "O 1s", "atom": "O6", "which_is": "O bonded to 3 Hf", "atoms_like_it_with_itself": 4, "bond_lengths_ang": {"Hf": [2.05, 2.06, 2.22]}, "height_over_the_clean_face's_outermost_heavy_atom_ang": -1.8, "binding_energy_eV": {"r²SCAN": 534.58, "HSE06": 534.56, "PBEsol": 534.69}, "shifts": [{"from": "the substrate's own line", "eV": {"r²SCAN": -0.13, "HSE06": -0.14, "PBEsol": -0.12}, "initial-state_part_in_r²SCAN_eV": -0.24, "final-state_part_in_r²SCAN_eV": 0.11}], "in_r²SCAN": {"bader_charge_without_and_with_the_hole_e": [-1.32, -0.79], "correction_for_the_hole's_images_already_included_eV": 2.89}}, {"line": "O 1s", "atom": "O7", "which_is": "O bonded to 4 Hf", "atoms_like_it_with_itself": 8, "bond_lengths_ang": {"Hf": [2.13, 2.13, 2.2, 2.27]}, "height_over_the_clean_face's_outermost_heavy_atom_ang": -2.9, "binding_energy_eV": {"r²SCAN": 535.05, "HSE06": 535.07, "PBEsol": 535.16}, "shifts": [{"from": "the substrate's own line", "eV": {"r²SCAN": 0.34, "HSE06": 0.37, "PBEsol": 0.34}, "initial-state_part_in_r²SCAN_eV": 0.25, "final-state_part_in_r²SCAN_eV": 0.09}], "in_r²SCAN": {"bader_charge_without_and_with_the_hole_e": [-1.34, -0.82], "range_of_the_like_atoms'_initial-state_shifts_from_this_one_eV": [-0.01, 0.1], "correction_for_the_hole's_images_already_included_eV": 2.83}}], "agreement_of_the_functionals": {"shifts_whose_sign_they_agree_on": 5, "shifts_whose_sign_they_disagree_on": 0, "other_shifts_within_0.1_eV_of_zero_in_one_or_more": 1, "their_mean_span": "0.05 eV, or 12% of the shifts' mean size"}, "structure": {"about": "In Å, with z along the outward normal. The atoms with lines are numbered, and the slab's nearest atoms follow.", "cell_ang": [[10.179, 0.0, 0.0], [0.0, 10.368, 0.0], [0.0, 0.0, 23.0]], "atoms": ["N1 0.00 0.00 0.00", "Hf2 0.77 1.58 -1.33", "O3 -2.46 5.82 -0.87", "Hf4 -1.30 4.12 -1.57", "O5 -5.76 7.77 -0.42", "O6 1.98 3.18 -1.80", "O7 -0.27 -2.54 -2.95", "H -1.84 6.53 -0.57", "H 0.67 -0.69 0.32", "H -0.52 0.30 0.82", "H 3.25 -3.84 -0.57", "Hf -4.32 6.76 -1.33", "O -0.67 2.59 -0.42", "Hf -6.39 9.30 -1.57", "O 0.20 0.12 -2.66", "O -3.11 3.18 -1.80", "Hf 3.79 4.12 -1.57", "Hf -0.93 -4.06 -4.29", "Hf 1.30 -1.42 -3.84", "O 2.63 0.63 -0.87", "O -0.27 2.64 -2.95", "O 0.20 5.30 -2.66", "Hf 0.77 -3.61 -1.33", "Hf 1.30 3.76 -3.84", "O -2.09 4.83 -3.52", "Hf -1.30 -1.06 -1.57", "N 0.00 5.18 0.00", "H -1.84 1.35 -0.57", "H -4.43 9.67 0.32", "H 3.25 1.35 -0.57", "O -5.36 7.82 -2.95"]}, "run_times": ["the ground state of a slab in VASP, in PBEsol and then r²SCAN and then HSE06, with its answer to a field (128 atoms): 2,610 s on 16 vCPUs (AMD EPYC).", "a core hole of a slab in VASP, in PBEsol and then r²SCAN and then HSE06, 9 runs (128 atoms): 923 to 1,829 s each on 16 vCPUs (AMD EPYC, Intel Xeon)."]}